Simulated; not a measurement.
{"material": "amorphous La₂Hf₂O₇", "defect": "interstitial Li", "method": "These results are calculated by density functional theory, in the hybrid HSE06 unless a key names another functional. The film is modelled by 6 periodic cells, with no surface, which were chosen from 8 for a low energy and a wide gap. First the learned potential PET-MAD-S 1.6 quenched them from the melt at about 80 K/ps, with springs to keep hot anions from pairing. r²SCAN then aged each by keeping whichever of over 100 local disturbances lowered it, and r²SCAN+rVV10 relaxed it to zero stress. Plain r²SCAN then relaxed its atoms once more. Each site is a random hollow of a cell. The film only relaxes about the defect, and isn't melted or annealed with it, so an impurity that was there during growth may be bonded otherwise. The search can move the defect by a bond or more, and to another place at each charge. Our plane-wave PAW DFT code relaxed each charge at fixed volume and spin, first in r²SCAN (500 eV) from distorted starts and from the neighbouring charges' structures, and then in HSE06 (450 eV) from the best of those, at Γ. Spin–orbit coupling and zero-point motion are left out. Charged cells have Kumagai and Oba's correction, and vertical levels that of Gake et al., both in our own code, with the film's dielectric constants from perturbation theory in r²SCAN, at Γ in one to three of its cells.", "known_error": "In our tests, mostly on vacancies, H and main-group guests in oxides and nitrides, a site's thermodynamic level in HSE06 moved by 0.05 eV in VASP at the same structures (root mean square), by 0.2 in a cell four times as large, and by 0.2 with 60% more starts, which moved a mean of six sites by 0.1. Most hardly moved, and a few by 1 eV or more. Those starts moved HSE06's vertical levels by 0.4 eV, and formation energies in both HSE06 and r²SCAN by 0.2, apart from two sites in Si₃N₄. Where we compared them, HSE06's gaps of such cells lay from about 1.5 eV under measured ones (SiO₂ and AlN) to about 1 over (Nb₂O₅), so whether a level near an edge is in a real film's gap isn't settled.", "check_against_measurements": "In HSE06, eleven vertical levels in amorphous oxides were 0.9 eV from measured absorption, photoemission and detrapping energies (root mean square), which misses our bar of 0.6, though an absorption also has the attraction that these leave out. The error in a change was 1.2 eV, against 2.1 for predicting none. HSE06's thermodynamic levels in two silicate glasses failed against redox potentials in melts: under 80% of pairs were in order, and changes were worse than predicting none. A melt compensates each charge and these cells don't, and the errors follow the defect's charge, by about 1 eV for each unit.", "definitions": "A level is the Fermi level at which two relaxed charges are equal in energy, whatever barrier lies between them. A vertical level keeps the atoms of its first charge, and has no attraction between electron and hole. Each method's edges are its own highest filled and lowest empty levels of the same cell with nothing added. They can be tail states, and they and the film's own traps can lie on the miscoordinated atoms that a fast quench leaves. U is the level at which a charge gains an electron less that at which it loses one. It is given only at sites where every carrier is on or beside the defect, and the spin on the Li changes in both steps with no bond between anions made or broken, so its mean needn't be the difference of the mean levels. A carrier counts as spread if under about half of it lies in a sphere of 15 atoms' volume. So small a cell can't hold a shallow, hydrogen-like state. A state with no unpaired electron is spin-restricted. Each method has its own state of each charge, which is the lowest that it found, except that one with a spread carrier has to be 0.7 eV lower to count, and one with a carrier trapped elsewhere 0.5 eV. Charges that weren't tried can be lower, as the film itself can trap further carriers. A bond is any contact within 0.45 Å of the covalent radii's sum that no third atom bridges at over 80°. Formation energies have the Fermi level at the method's own valence edge, and exchange atoms with bcc Li. They leave out what the glass itself gained, where undoing the defect shows a gain. If the Li held all the change, its formal valence would be the charge.", "charges_tried": ["+1", "0"], "sites": 6, "levels": [{"charges": "+1/0", "above_valence_edge_in_hse06_ev": {"mean": 4.51, "standard_deviation": 0.26, "sites": 6}, "below_conduction_edge_in_hse06_ev": {"mean": 0.82, "standard_deviation": 0.19, "sites": 6}, "above_valence_edge_by_site_in_hse06_ev": [4.34, 4.3, 4.51, 4.35, 4.97, 4.61], "above_valence_edge_where_all_carriers_are_on_or_beside_the_defect_in_hse06_ev": {"mean": 4.97, "sites": 1}, "above_valence_edge_in_r2scan_ev": {"mean": 3.67, "standard_deviation": 0.27, "sites": 6}, "notes_on_hse06": ["At 5 of the 6 sites a carrier lies mainly on the film's atoms beyond the defect's first neighbours at charge 0, in a trap that the film has anyway or that the defect made.", "At 1 of the 6 sites the spin changes on the atoms beside the Li, and hardly on the Li itself."]}], "states_in_hse06": [{"charge": "+1", "sites_where_it_is_the_lowest_of_the_charges_tried_somewhere_in_the_gap": 6, "sites_by_unpaired_electrons": {"0": 6}, "bonds_of_the_added_Li": {"O": {"mean_number": 3.8, "mean_length_angstrom": 1.98}, "La": {"mean_number": 0.2, "mean_length_angstrom": 2.82}}, "formation_energy_in_r2scan_ev": {"mean": -3.3, "standard_deviation": 0.3, "sites": 6}}, {"charge": "0", "sites_by_where_its_carriers_lie": {"some trapped elsewhere in the film": 5, "on or beside the defect": 1}, "sites_where_it_is_the_lowest_of_the_charges_tried_somewhere_in_the_gap": 6, "sites_by_unpaired_electrons": {"1": 6}, "sites_by_element_with_most_spin": {"La": 4, "Hf": 2}, "the_guests_spin_and_bonds_are_of": "the 1 of these sites with no carrier elsewhere", "spin_on_the_added_Li_where_the_state_has_unpaired_electrons": {"mean": 0.13, "sites": 1}, "bonds_of_the_added_Li": {"O": {"mean_number": 4.0, "mean_length_angstrom": 2.08}, "La": {"mean_number": 1.0, "mean_length_angstrom": 2.79}}, "formation_energy_in_r2scan_ev": {"mean": 0.37, "standard_deviation": 0.33, "sites": 6}}], "film": {"cells": 6, "atoms_in_a_cell": {"Hf": 20, "La": 20, "O": 70}, "atoms_of_all_its_cells_by_number_of_bonds_in_r2scan": {"Hf": {"5": 11, "6": 97, "7": 12}, "La": {"5": 4, "6": 22, "7": 49, "8": 41, "9": 4}, "O": {"2": 1, "3": 117, "4": 283, "5": 19}}, "density_in_r2scan_rvv10_g_per_cm3": 7.65, "static_dielectric_constant_in_r2scan": 21.95, "electronic_dielectric_constant_in_r2scan": 4.19, "gap_in_hse06_ev": 5.33, "gap_in_r2scan_ev": 4.24, "cells_found_to_trap_one_hole_stably_with_nothing_added_in_hse06": "6 of 6", "level_of_that_hole_above_valence_edge_in_hse06_ev": {"mean": 0.78, "standard_deviation": 0.09, "sites": 6}, "cells_found_to_trap_one_electron_stably_with_nothing_added_in_hse06": "6 of 6", "level_of_that_electron_above_valence_edge_in_hse06_ev": {"mean": 4.6, "standard_deviation": 0.2, "sites": 6}}, "run_times": ["a batch of r²SCAN relaxations in our DFT code, 51 runs (110 to 111 atoms): 16 to 1,223 s each on 16 vCPUs (AMD EPYC).", "a batch of HSE06 relaxations in our DFT code, 25 runs (110 to 111 atoms): 59 to 908 s each on 16 vCPUs (AMD EPYC)."]}